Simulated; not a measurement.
{"formula": "Ag2ZnGa8", "space_group": "C2/m", "property": "orbital make-up of the electronic states", "method": {"name": "r²SCAN, with Löwdin's projections of the states", "program": "our DFT code", "known_error": "In our tests on 61 crystals, our DFT code and VASP agreed within 0.05 eV on a centre and 1 point on a share nine times in ten, but another choice of orbitals often changes a share by 10 to 60% of itself, and typically moves a centre by 0.1 eV, or by 0.3 for an early metal's d and 0.7 for a metal's p."}, "notes": ["Our DFT code projects the states on free atoms' orbitals, made orthogonal by Löwdin's method, and our own script averages over energy, so counts and shares are approximate.", "A shell's centre is the mean energy of the middle 80% of its filled states, over all its element's atoms, and its marks are the means around their 10% and 90% points. Its count includes its share of the bonds, so a formally empty shell has one too.", "In our tests against measurement (in arXiv:1505.05245 and arXiv:2007.11150), r²SCAN put the d states of Zn and Cd 1.6 to 3.2 eV too high.", "Energies are from the Fermi level, and states are counted down to −12 eV, or −17 for Zn 3d, Ga 4s and Ga 4p. A shell may have gaps between its marks, so its centre is a mean and needn't be a level. Weight in a distant band can pull a mark far out, and the centre too.", "Densities of states are of both spins, and are converged to about 5%, except beside narrow peaks and in dips. Those at the Fermi level are averaged over about 0.1 eV, so beside a steep edge they take in its tail.", "The rest of the states lies in shells that aren't named, such as most elements' outer s, or in no orbital, as between the atoms. Most metals' empty p shells aren't projected on, so their neighbours' counts and shares take in part of that weight."], "structure": {"cell": {"a": 11.023, "b": 8.207, "c": 4.658, "beta": 101.6}, "sites": [["Ag", "4i", 0.1297, 0, 0.5613], ["Zn", "2a", 0, 0, 0], ["Ga", "4i", 0.2501, 0, 0.1243], ["Ga", "4i", 0.3751, 0, 0.686], ["Ga", "8j", 0.0646, 0.2885, 0.7833]], "relaxed_in": "r²SCAN", "starting_structure": "a calculated one from the Alexandria database"}, "values": {"filled_shells": {"Ag 4d": {"electrons_per_atom": 9.7, "centre_eV": -5.47, "lower_mark_eV": -6.6, "upper_mark_eV": -4.3}, "Zn 3d": {"electrons_per_atom": 9.9, "centre_eV": -7.93, "lower_mark_eV": -8.1, "upper_mark_eV": -7.2}, "Ga 4s": {"electrons_per_atom": 1.2, "centre_eV": -5.94, "lower_mark_eV": -10.0, "upper_mark_eV": -1.5}, "Ga 4p": {"electrons_per_atom": 2.1, "centre_eV": -3.8, "lower_mark_eV": -8.7, "upper_mark_eV": -0.6}}, "states_at_the_fermi_level_per_eV_per_atom": 0.3, "mean_states_per_eV_per_atom_in_ranges_from_the_fermi_level": {"−1.5 to 0 eV": 0.35, "−0.3 to 0 eV": 0.31, "0 to 0.3 eV": 0.3, "0 to 1.5 eV": 0.3}, "shares_at_the_fermi_level_percent": {"Ga 4p": 70, "Ga 4s": 19, "Ag 4d": 3, "the rest": 8}, "states_at_the_fermi_level_per_eV_per_atom_of_its_element": {"Ag 4d": 0.053, "Zn 3d": 0.011, "Ga 4s": 0.077, "Ga 4p": 0.29}}, "ground_state": {"method": "r²SCAN", "program": "our DFT code", "energy_above_hull_meV_per_atom": 102, "magnetic_order": "none"}, "notes_on_the_results": {"notes": ["Within 1.5 eV of the Fermi level the density of states, per eV and atom and averaged over about 0.1 eV, is highest (0.40) at −1.10 eV. Within 1.5 eV of the Fermi level it is lowest (0.25) at +0.50 eV."]}, "run_times": {"this_property": ["Our DFT code, r²SCAN single point with density of states (11 atoms, 288 k-points, 1,500-point k-mesh for the density of states): 33 s on 16 vCPUs (AMD EPYC)."]}}